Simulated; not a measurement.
{"formula": "SrAuZn2Sn", "space_group": "Imm2", "property": "Mössbauer parameters", "of": {"nucleus": "119Sn"}, "method": {"name": "r²SCAN", "program": "dft", "known_error": "In our tests its isomer shifts missed 27 measured ones by 0.12 mm/s on average, and its splittings were typically a quarter off, and too large for tin(II)."}, "notes": ["The parameters are for atoms at rest. Velocities are for the γ ray of 23.87 keV. The splitting has the sign of eQVzz, for the excited level's tabulated quadrupole moment Q of −132 mb (Stone, IAEA, INDC(NDS)-0833, 2021).", "The isomer shift is against CaSnO₃ or SnO₂, from the density at the nucleus by a straight line that is fitted to the measured shifts of 27 sites. How well it ranks similar crystals hasn't been tested.", "Spin–orbit coupling is left out, which can move the gradients at and beside Au and Sn. In our tests it moved some heavy elements' by next to nothing, and Bi's in Bi₂Se₃ by over half.", "Where the asymmetry is near 1, the signs and Vzz's axis say little.", "The remaining notes are on the crystal's structure and ground state.", "r²SCAN puts grey tin, the reference for Sn, about 0.1 eV per atom too far below white tin, the metal (against the real difference in Mehl et al., arXiv:2010.07168). So a metal's formation energy can be about 0.1 eV too high for each Sn atom, as our fit to measured intermetallics also finds, with a wide scatter. That changes its energy above the hull only where elemental Sn is a competing phase."], "structure": {"cell": {"a": 4.356, "b": 4.434, "c": 11.575}, "sites": [["Sr", "2a", 0, 0, 0], ["Au", "2a", 0, 0, 0.3932], ["Zn", "2a", 0, 0, 0.614], ["Zn", "2b", 0, 0.5, 0.7468], ["Sn", "2b", 0, 0.5, 0.2496]], "relaxed_in": "r²SCAN", "starting_structure": "a calculated one from the Alexandria database"}, "values": {"sites": {"Sn": {"isomer_shift_mm_per_s": 1.93, "quadrupole_splitting_mm_per_s": 0.69, "Vzz_1e21_V_per_m2": -7.46, "asymmetry": 0.89, "Vzz_axis": "along c"}}}, "ground_state": {"method": "r²SCAN", "program": "dft", "energy_above_hull_meV_per_atom": 59, "magnetic_order": "none"}, "notes_on_the_results": {"notes": ["By Löwdin's projections, Sn's valence shell holds 1.58 s and 3.47 p electrons, of which the p orbital along the axis of Vzz holds 1.15 electrons, and the two across it 1.16 each on average. These counts move charge from anions to cations, so they compare only between sites with like neighbours, and to about 0.03 electron. In our tests an imbalance of under 0.2 electron followed the gradient poorly. In a few test crystals an s electron was worth about +3.6 mm/s of shift, and a p electron −0.4."]}, "run_times": {"this_property": ["r²SCAN single point with electric field gradients (5 atoms, 3,840 k-points): 43 s on 16 vCPUs (Intel Xeon).", "r²SCAN single point with electric field gradients (5 atoms, 1,600 k-points): 40 s on 4 vCPUs (AMD EPYC).", "r²SCAN single point (5 atoms, 864 k-points): 65 s on 4 vCPUs (Intel Xeon).", "Together these used 18 vCPU-minutes."]}}